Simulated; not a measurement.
{"formula": "Mg2ZnO3", "space_group": "Cmc2_1", "property": "point defect", "of": {"defect": "Li on Zn's site"}, "method": {"name": "DD-RSH-CAM supercell at one k-point, with the atoms held where r²SCAN left them after a search in PBEsol, and corrected for its size", "program": "VASP 6.6.1, with our DFT code for the band gap and the permittivities, and pydefect 0.10.1 for the correction", "known_error": "Four deep acceptors' levels were 0.4 to 1.2 eV deeper than measured."}, "notes": ["Charges from +1 to −1 were calculated, in a supercell of 72 atoms whose images lie 9.8 Å apart. There, at one mean-value k-point, away from Γ, VASP relaxed ten defect structures with PBEsol, and then, with r²SCAN, the best at each charge that the defect held. A relaxation stops, often at its first step in the second functional, once it is predicted to gain under 4 meV more in the first or 8 meV in the second, and that gain is counted. One that runs out of steps may have up to 50 meV left. The size correction (after Kumagai and Oba) uses a static permittivity of 6.1 to 7.3 by axis.", "VASP then ran DD-RSH-CAM on four of the defect's structures and on the perfect cell, with the atoms held. Those are the states that were stable in r²SCAN or might become so, and the hybrid hasn't tested any other charge. The valence-band top is the perfect cell's highest level, moved by r²SCAN's step from its k-point to the true top, and the gap of 6.3 eV is DD-RSH-CAM's by our DFT code. DD-RSH-CAM's share of exact exchange falls from 100% at short range to 32% at long range, which is the inverse of the crystal's electronic permittivity, and is half way between at 0.3 Å.", "This Li has no valence electron left to give once the defect's charge is −1, so at +1 the further holes are on the host's atoms. Only the nearest neighbours are listed, so longer bonds may be left out.", "The remaining notes are on the crystal's structure and ground state.", "The gap in r²SCAN is typically 20 to 30% too narrow, by our tests."], "caution": "Some of these results are doubtful; see the notes after them.", "structure": {"cell": {"a": 9.781, "b": 5.645, "c": 5.131}, "sites": [["Mg", "8b", 0.1663, 0.168, 0], ["Zn", "4a", 0, 0.3324, 0.4979], ["O", "4a", 0, 0.3329, 0.8865], ["O", "8b", 0.1677, 0.1648, 0.3856]], "relaxed_in": "r²SCAN", "starting_structure": "a calculated one from the Alexandria database"}, "values": {"host_band_gap_eV": 6.29, "stable_charges": [1, 0, -1], "further_charges_may_be_stable": true, "transition_levels": [{"charges": "+1/0", "above_valence_band_eV": 1.01, "below_conduction_band_eV": 5.29}, {"charges": "0/-1", "above_valence_band_eV": 2.56, "below_conduction_band_eV": 3.73}]}, "ground_state": {"method": "r²SCAN", "program": "our DFT code", "energy_above_hull_meV_per_atom": 72, "magnetic_order": "none"}, "notes_on_the_results": {"notes": ["As the Fermi level rises through the gap, the defect's charge goes from +1 to 0, then −1. (+1/0) lies 1.01 eV above the valence-band top and 5.29 eV below the conduction-band bottom. (0/−1) lies 2.56 eV above the valence-band top and 3.73 eV below the conduction-band bottom.", "Counting from the valence-band top, the study from r²SCAN's energies, in HSE06's gap of 4.3 eV, has (0/−1) at 1.51 eV. That puts (0/−1) 2.79 eV below HSE06's conduction-band bottom. That study's energy at a charge of 0 isn't plain r²SCAN's, whose self-interaction tends to spread a carrier. The trapped hole's energy is taken from its orbital, as calculated in the same structure without that carrier.", "At a charge of −1, it has 4 O at 1.99 to 2.03 Å, where Zn had 4 O at 1.98 Å. At a charge of 0, with one unpaired electron and 89% of the atoms' spin on one O, it has 3 O at 1.92 Å, where Zn had 4 O at 1.98 Å (of which 1 O is now 2.43 Å away). At a charge of +1, it has 4 O at 1.85 to 1.93 Å, where Zn had 4 O at 1.98 Å, and lies 0.4 Å off the site, and 2 O atoms have moved 0.9 Å off their sites, and two O have formed a bond of 1.54 Å.", "At a charge of +1, DD-RSH-CAM leaves a force of 1.5 eV/Å, net of any in the perfect cell, on an atom, so that state might gain up to some tenths of an eV by relaxing. With self-interaction taken out, the study in r²SCAN traps a hole 1.51 eV from the valence-band top, at a charge of 0. Methods can differ by half an eV or more on such a carrier, even on one structure.", "No starting structure put a second hole into the first one's distortion, so a state with two may lie lower than any here, which would deepen its level or add one.", "In the study in r²SCAN, the last hole at a charge of +1 is bound hardly more deeply, if at all, than one that traps itself in the perfect crystal, which gains 0.38 eV with its self-interaction avoided. So it may belong or pass to the host, and that charge may not be stable. In our tests on nine oxides of Zn, Cd or main-group metals, DD-RSH-CAM's gap was always wider than the measured one, by 0.7 eV on average. So this gap may be too wide, and levels may lie nearer one edge or both than is given.", "The remaining notes are on the crystal's structure and ground state.", "Another structure of this formula, one from the Materials Project in space group P-3m1, lies 38 meV per atom below the crystal."]}, "run_times": {"this_property": ["Our DFT code, r²SCAN DFPT permittivity and Born charges with their ground state (12 atoms, 72 k-points, further k-points of its own for the field's response): 10 s on 16 vCPUs (AMD EPYC).", "Our DFT code, RPA@r²SCAN dielectric matrix at one q-point with its ground state (12 atoms, 4 k-points, 1,272 empty bands, 150 eV screening cutoff): 18 s on 16 vCPUs (AMD EPYC).", "Our DFT code, DD-RSH-CAM single point (12 atoms, 36 k-points): 23 s on 16 vCPUs (AMD EPYC).", "Our DFT code, r²SCAN single point (12 atoms, 72 k-points): 8 s on 4 vCPUs (AMD EPYC).", "Our DFT code, HSE06 single point (12 atoms, 36 k-points): 18 s on 16 vCPUs (AMD EPYC).", "Our DFT code, r²SCAN single point with band energies (12 atoms, 150 k-points, bands at 4 k-points): 12 s on 4 vCPUs (AMD EPYC).", "Our DFT code, r²SCAN DFPT Γ-point phonons, permittivity and Born charges with their ground state (12 atoms, 72 k-points, further k-points of its own for the field's response): 24 s on 16 vCPUs (AMD EPYC).", "pydefect, finite-size charge corrections, 14 runs: 2 to 3 s each on 4 vCPUs (AMD EPYC), summing to 31 s.", "Its runs, timed or not, include those on the perfect crystal, and the semilocal search for the defect's structures."]}}